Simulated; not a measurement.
{"formula": "ScAuZn2", "space_group": "F-43m", "property": "plasma frequency and Fermi velocity", "method": {"name": "r²SCAN", "program": "The DFT code and BoltzTraP2 26.3.1", "known_error": "In our tests on 28 metals, its plasma frequencies missed the measured ones by 13% in the median and were mostly too high, most of all in the magnets Fe and FeSn, at 1.7 and 2.6 times the measured."}, "notes": ["BoltzTraP2 interpolated the bands from 120 irreducible k-points. The sums over the Fermi surface are at 300 K, without spin–orbit coupling. The plasma frequency is Drude's, unscreened. All electrons are taken to have one mean free path λ, which isn't calculated. Correlations that make electrons heavier are left out."], "structure": {"cell": {"a": 6.42}, "sites": [["Sc", "4a", 0, 0, 0], ["Au", "4c", 0.25, 0.25, 0.25], ["Zn", "4b", 0.5, 0.5, 0.5], ["Zn", "4d", 0.75, 0.75, 0.75]], "relaxed_in": "r²SCAN", "starting_structure": "a calculated one from the Open Quantum Materials Database"}, "values": {"plasma_frequency_eV": 5.46, "rms_fermi_velocity_1e5_m_per_s": 7.09, "resistivity_times_mean_free_path_1e-16_ohm_m2": 12.3}, "ground_state": {"method": "r²SCAN", "program": "dft", "energy_above_hull_meV_per_atom": 34, "magnetic_order": "none"}, "notes_on_the_results": {"notes": ["On their own k-mesh, these sums have 0.38 states per eV and atom at the Fermi level."]}, "run_times": {"this_property": ["r²SCAN single point with band energies, 3 runs (4 atoms, 9×9×9 k-mesh): from 8 s (bands at 47 k-points) to 19 s (bands at 320 k-points) on 4 vCPUs (AMD EPYC), summing to 38 s.", "BoltzTraP2, band interpolation and Boltzmann transport, 2 runs (4 atoms, 4 bands): 9 s (120 irreducible k-points) and 10 s (47 irreducible k-points) on 4 vCPUs (AMD EPYC).", "Together these used 3.8 vCPU-minutes."]}}